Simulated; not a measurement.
{"formula": "CaAl2O4", "space_group": "P2_1/m", "property": "point defect", "of": {"defect": "O vacancy", "site": ["O", "2e", 0.6421, 0.25, 0.0715]}, "method": {"name": "HSE06 supercell at one k-point, with the atoms held where r²SCAN left them after a search in PBEsol, and corrected for its size", "program": "VASP 6.6.1, with our DFT code for the band gap and the permittivities, and pydefect 0.10.1 for the correction", "known_error": "Seven anion vacancies' levels were 0.5 eV from measured ones on average."}, "notes": ["The remaining notes are on the crystal's structure and ground state.", "The gap in r²SCAN is typically 20 to 30% too narrow, by our tests."], "caution": "Some of these results are doubtful; see the notes after them.", "structure": {"cell": {"a": 5.559, "b": 3.762, "c": 7.052, "beta": 101.4}, "sites": [["Ca", "2e", 0.2312, 0.25, 0.4282], ["Al", "2e", 0.3464, 0.25, 0.8712], ["Al", "2e", 0.8442, 0.25, 0.8877], ["O", "2e", 0.0424, 0.25, 0.6969], ["O", "2e", 0.1433, 0.25, 0.0746], ["O", "2e", 0.5568, 0.25, 0.6934], ["O", "2e", 0.6421, 0.25, 0.0715]], "relaxed_in": "r²SCAN", "starting_structure": "a calculated one from the Materials Project"}, "values": {"host_band_gap_eV": 6.88, "stable_charges": [2, 1, 0], "further_charges_may_be_stable": true, "transition_levels": [{"charges": "+2/+1", "above_valence_band_eV": 3.65, "below_conduction_band_eV": 3.24}, {"charges": "+1/0", "above_valence_band_eV": 4.14, "below_conduction_band_eV": 2.74}]}, "ground_state": {"method": "r²SCAN", "program": "our DFT code", "energy_above_hull_meV_per_atom": 0, "magnetic_order": "none"}, "notes_on_the_results": {"notes": ["Charges from +2 to 0 were calculated, in a supercell of 112 atoms whose images lie 11.0 Å apart. There, at one mean-value k-point, away from Γ, VASP relaxed eight defect structures with PBEsol, and then, with r²SCAN, the best at each charge that the defect held. A relaxation stops, often at its first step in the second functional, once it is predicted to gain under 4 meV more in the first or 8 meV in the second, and that gain is counted. One that runs out of steps may have up to 50 meV left. The size correction (after Kumagai and Oba) uses a static permittivity of 8.9 to 10.4 by axis. Of three sites it is on the one that is lowest at a charge of +2, by 0.82 and 1.07 eV in PBEsol. Its other charges were started only there, and on another site its levels may differ. Of the four sites that O has, only three were calculated.", "VASP then ran HSE06 on three of the defect's structures and on the perfect cell, with the atoms held. Those are the states that were stable in r²SCAN or might become so, and the hybrid hasn't tested any other charge. The valence-band top is the perfect cell's highest level, moved by r²SCAN's step from its k-point to the true top, and the gap of 6.9 eV is HSE06's by our DFT code.", "As the Fermi level rises through the gap, the defect's charge goes from +2 to +1, then 0. (+2/+1) lies 3.65 eV above the valence-band top and 3.24 eV below the conduction-band bottom. (+1/0) lies 4.14 eV above the valence-band top and 2.74 eV below the conduction-band bottom. No negative state was found to be stable in the gap.", "Counting from the valence-band top, the study from r²SCAN's energies, in the same gap, has (+2/+1) at 3.59 eV; (+1/0) at 4.21 eV.", "At a charge of +2, its 4 nearest Al (at first 1.88 to 1.94 Å away) move about 0.2 Å outwards. At a charge of +1, with one unpaired electron, its 4 nearest Al (at first 1.88 to 1.94 Å away) move about 0.1 Å outwards. At a charge of 0, its 4 nearest Al (at first 1.88 to 1.94 Å away) move about 0.05 Å inwards.", "No run was made at a negative charge, since the search stops where PBEsol shows no level of the defect's own for more electrons, so such a state isn't ruled out.", "HSE06 often makes so wide a gap too narrow, by a few tenths of an eV or, in the widest, by over 2 eV, so levels may lie further from one edge or both than is given, and one just inside the true gap may be missed."]}, "run_times": {"this_property": ["Our DFT code, r²SCAN single point (14 atoms, 60 k-points): 4 s on 4 vCPUs (AMD EPYC).", "Our DFT code, HSE06 single point with band energies (14 atoms, 36 k-points, bands at 4 k-points): 27 s on 16 vCPUs (AMD EPYC).", "Our DFT code, r²SCAN single point with band energies (14 atoms, 128 k-points, bands at 4 k-points): 10 s on 4 vCPUs (AMD EPYC).", "Our DFT code, r²SCAN DFPT Γ-point phonons, permittivity and Born charges with their ground state (14 atoms, 60 k-points, further k-points of its own for the field's response): 17 s on 16 vCPUs (AMD EPYC).", "pydefect, finite-size charge corrections, 10 runs: 2 to 4 s each on 4 vCPUs (AMD EPYC), summing to 29 s.", "Its runs, timed or not, include those on the perfect crystal, and the semilocal search for the defect's structures."]}}